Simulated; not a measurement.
{"formula": "SnGeO4", "space_group": "I4_1md", "property": "point defect", "of": {"defect": "Al on Sn's site"}, "method": {"name": "DD-RSH-CAM supercell at one k-point, with the atoms held where r²SCAN left them after a search in PBEsol, and corrected for its size", "program": "VASP 6.6.1, with our DFT code for the band gap and the permittivities, and pydefect 0.10.1 for the correction", "known_error": "Four deep acceptors' levels were 0.4 to 1.2 eV deeper than measured."}, "notes": ["Charges from +1 to −1 were calculated, in a supercell of 96 atoms whose images lie 11.0 Å apart. There, at one mean-value k-point, away from Γ, VASP relaxed nine defect structures with PBEsol, and then, with r²SCAN, the best at each charge that the defect held. A relaxation stops, often at its first step in the second functional, once it is predicted to gain under 4 meV more in the first or 8 meV in the second, and that gain is counted. One that runs out of steps may have up to 50 meV left. The size correction (after Kumagai and Oba) uses a static permittivity of 10.1 to 17.8 by axis.", "VASP then ran DD-RSH-CAM on three of the defect's structures and on the perfect cell, with the atoms held. Those are the states that were stable in r²SCAN or might become so, and the hybrid hasn't tested any other charge. The valence-band top is the perfect cell's highest level, moved by r²SCAN's step from its k-point to the true top, and the gap of 4.4 eV is DD-RSH-CAM's by our DFT code. These values leave out spin–orbit coupling, which hardly changes the ground state's gap. DD-RSH-CAM's share of exact exchange falls from 100% at short range to 24% at long range, which is the inverse of the crystal's electronic permittivity, and is half way between at 0.3 Å.", "Only the nearest neighbours are listed, so longer bonds may be left out.", "In our tests on nine oxides of Zn, Cd or main-group metals, DD-RSH-CAM's gap was always wider than the measured one, by 0.7 eV on average. So this gap may be too wide, and levels may lie nearer one edge or both than is given.", "The remaining notes are on the crystal's structure and ground state.", "The gap of an oxide of Zn, Cd, In or tetravalent Sn in r²SCAN is often half the real one."], "caution": "Some of these results are doubtful; see the notes after them.", "structure": {"cell": {"a": 6.506, "c": 6.074}, "sites": [["Sn", "4a", 0, 0, 0], ["Ge", "4a", 0, 0, 0.497], ["O", "8b", 0, 0.1902, 0.2671], ["O", "8b", 0, 0.1944, 0.7327]], "relaxed_in": "r²SCAN", "starting_structure": "a calculated one from the Alexandria database"}, "values": {"host_band_gap_eV": 4.36, "stable_charges": [0, -1], "further_charges_may_be_stable": true, "transition_levels": [{"charges": "0/-1", "above_valence_band_eV": 1.79, "below_conduction_band_eV": 2.57}]}, "ground_state": {"method": "r²SCAN", "program": "our DFT code", "energy_above_hull_meV_per_atom": 50, "magnetic_order": "none"}, "notes_on_the_results": {"notes": ["As the Fermi level rises through the gap, the defect's charge goes from 0 to −1. (0/−1) lies 1.79 eV above the valence-band top and 2.57 eV below the conduction-band bottom. No positive state was found to be stable in the gap (but no starting structure put a second hole into the first one's distortion).", "Counting from the valence-band top, the study from r²SCAN's energies, in HSE06's gap of 3.1 eV, has (0/−1) at 0.93 eV. That puts (0/−1) 2.13 eV below HSE06's conduction-band bottom. That study's energy at a charge of 0 isn't plain r²SCAN's, whose self-interaction tends to spread a carrier. The trapped hole's energy is taken from its orbital, as calculated in the same structure without that carrier.", "At a charge of −1, it has 6 O at 1.91 to 1.96 Å, where Sn had 6 O at 2.02 to 2.06 Å. At a charge of 0, with one unpaired electron and 81% of the atoms' spin on one O, it has 6 O at 1.83 to 2.01 Å, where Sn had 6 O at 2.02 to 2.06 Å.", "At a charge of 0, DD-RSH-CAM leaves a force of 1.2 eV/Å, net of any in the perfect cell, on an atom, so that state might gain up to some tenths of an eV by relaxing. With self-interaction taken out, the study in r²SCAN traps a hole 0.93 eV from the valence-band top, at a charge of 0. Methods can differ by half an eV or more on such a carrier, even on one structure."]}, "run_times": {"this_property": ["Our DFT code, r²SCAN DFPT permittivity and Born charges with their ground state (12 atoms, 5×5×5 k-mesh, further k-points of its own for the field's response): 17 s on 16 vCPUs (AMD EPYC).", "Our DFT code, RPA@r²SCAN dielectric matrix at one q-point with its ground state (12 atoms, 4 k-points, 1,154 empty bands, 150 eV screening cutoff): 28 s on 16 vCPUs (AMD EPYC).", "Our DFT code, DD-RSH-CAM single point (12 atoms, 4×4×4 k-mesh): 26 s on 16 vCPUs (AMD EPYC).", "Our DFT code, r²SCAN single point (12 atoms, 4×4×4 k-mesh): 8 s on 4 vCPUs (AMD EPYC).", "Our DFT code, HSE06 single point (12 atoms, 4×4×4 k-mesh): 16 s on 16 vCPUs (AMD EPYC).", "Our DFT code, r²SCAN single point with band energies (12 atoms, 192 k-points, bands at 4 k-points): 11 s on 4 vCPUs (AMD EPYC).", "Our DFT code, r²SCAN DFPT Γ-point phonons, permittivity and Born charges with their ground state (12 atoms, 5×5×5 k-mesh, further k-points of its own for the field's response): 35 s on 16 vCPUs (AMD EPYC).", "pydefect, finite-size charge corrections, 18 runs: 2 to 3 s each on 4 vCPUs (Intel Xeon), summing to 38 s.", "Its runs, timed or not, include those on the perfect crystal, and the semilocal search for the defect's structures."]}}